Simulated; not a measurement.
{"formula": "Cu2SiS3", "space_group": "Imm2", "property": "quasiparticle band gap", "method": {"name": "G₀W₀ from r²SCAN with the DFT code's correction for the incomplete basis, without phonons or spin–orbit coupling, but for the values that name the coupling", "program": "The DFT code, with the basis correction from", "known_error": "In our tests on 40 compounds of Cu, G₀W₀ from r²SCAN with the basis correction and the self-energy's diagonal alone missed 26 measured band gaps by 0.3 eV on average (by 14% in the median) and by 0.8 at worst, and was too wide in 6 and too narrow in 20. It lay from 0.19 eV below to 0.78 eV above the 14 measured optical gaps, which excitons can lower, and differed from them by 7% in the median. Spin–orbit coupling was included in those tests."}, "notes": ["For the gap with spin–orbit coupling, each band edge is moved as the coupling moves it in r²SCAN.", "Coordinates of k are in the reciprocal axes of the conventional cell."], "caution": "Some of these results are doubtful; see the notes after them.", "structure": {"cell": {"a": 3.634, "b": 10.918, "c": 5.274}, "sites": [["Cu", "4d", 0, 0.3368, 0], ["Si", "2a", 0, 0, 0.032], ["S", "2b", 0, 0.5, 0.2756], ["S", "4d", 0, 0.1629, 0.242]], "relaxed_in": "r²SCAN", "starting_structure": "a calculated one from the Open Quantum Materials Database"}, "values": {"band_gap_eV": 1.27, "gap_type": "indirect, but nearly direct", "valence_top_at": "Γ", "conduction_bottom_at": "near k = (0, 1, 0.2)", "least_direct_gap_eV": 1.31, "least_direct_gap_at": "zone-boundary point k = (0, 1, 0)", "numerical_error_eV": 0.25, "quasiparticle_weight_at_valence_top": 0.71, "quasiparticle_weight_at_conduction_bottom": 0.75, "gap_between_the_same_states_in_r²SCAN_eV": 0.44, "gap_between_the_same_states_with_bare_exchange_eV": 8.6, "band_gap_with_spin_orbit_eV": 1.26, "least_direct_gap_with_spin_orbit_eV": 1.31}, "measured": ["Measured on Cu2SiS3 (phase not stated): band gap 2.56 eV.", "Measured on Cu2SiS3 (Cc): band gap 2.56 eV (powder)."], "ground_state": {"method": "r²SCAN", "program": "dft", "energy_above_hull_meV_per_atom": 17, "band_gap_eV": 0.41, "magnetic_order": "none"}, "notes_on_the_results": {"notes": ["Other k-points, in another valley or along a flat band, lie so near an edge in energy that whether the gap is direct is too close to tell. Taken at face value, the valence band is 0.01 eV lower at the zone-boundary point k = (0, 1, 0) than at Γ.", "In r²SCAN the valence-band top is at the zone-boundary point k = (0, 1, 0), where G₀W₀'s band is too near its own top to tell which is higher.", "On 144 k-points, with the screening and the empty bands cut off at 100 eV, G₀W₀'s gap is an unconverged 0.81 eV between the final edge states. Extrapolating the mesh, from 72 and 144 points, changes that by +0.03 eV. The DFT code's own correction for the incomplete basis, taken from two further runs on that finer mesh, one without it and one with it and with the program's own choice of bands and screening cutoff, changes it by +0.43 eV. An edge lies between the mesh's points, where the correction is interpolated. The numerical error is about ±0.25 eV, mostly from the basis. The basis's share of that error isn't measured for this crystal, but is taken as 40% of the correction, and at least 0.25 eV.", "The compact d levels of Cu converge very slowly with the basis in GW, so where they form a band edge, the gap rests on the DFT code's correction for that basis, and may be off by a few tenths of an eV.", "Spin–orbit coupling changes r²SCAN's gap by under 0.02 eV.", "As is usual, this G₀W₀ takes only the self-energy's diagonal, and linearises the quasiparticle equation. The weights Z are from the runs without the basis correction.", "The DFT code gives the quasiparticle levels and their correction for the basis, and our own scripts extrapolate them in k-points and interpolate them onto a denser mesh of k-points.", "The remaining notes are on the crystal's structure and ground state.", "Another structure of this formula, one from the Materials Project in space group Cc, lies 11 meV per atom below the crystal."]}, "run_times": {"this_property": ["G₀W₀@r²SCAN quasiparticle energies with their ground state (6 atoms, 72 k-points, 268 bands, 100 eV screening cutoff): 42 s on 4 vCPUs (Intel Xeon).", "G₀W₀@r²SCAN quasiparticle energies with their ground state (6 atoms, 144 k-points, 268 bands, 100 eV screening cutoff): 39 s on 16 vCPUs (Intel Xeon).", "r²SCAN single point with band energies, 2 runs (6 atoms, 192 k-points): 10 s (bands at 2 k-points) and 18 s (bands at 35 k-points) on 4 vCPUs (Intel Xeon).", "G₀W₀@r²SCAN quasiparticle energies without the basis correction, with their ground state (6 atoms, 144 k-points, 268 bands, 100 eV screening cutoff): 5.8 min on 4 vCPUs (Intel Xeon).", "G₀W₀@r²SCAN quasiparticle energies with the basis correction, with their ground state (6 atoms, 144 k-points, 175 bands, 100 eV screening cutoff): 7.6 min on 4 vCPUs (Intel Xeon).", "r²SCAN+SOC single point with band energies (6 atoms, 135 k-points, with a search for the band edges over many further k-points): 10 s on 16 vCPUs (Intel Xeon).", "Together these used 71 vCPU-minutes."]}}